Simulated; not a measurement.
{"formula": "SrSi23", "space_group": "Pm-3n", "property": "electric field gradients and quadrupole couplings", "method": {"name": "r²SCAN", "program": "dft", "known_error": "In our tests on 74 crystals, 83 quadrupole couplings of various elements lay typically 10% from the measured ones, and within 25% four times in five, though small ones can be far off."}, "notes": ["The gradients are for atoms at rest. Vzz is the tensor's principal value of largest size. A site's number counts its element's sites in the structure's order."], "caution": "Some of these results are doubtful; see the notes after them.", "structure": {"cell": {"a": 10.208}, "sites": [["Sr", "2a", 0, 0, 0], ["Si", "6c", 0.25, 0, 0.5], ["Si", "16i", 0.1844, 0.1844, 0.1844], ["Si", "24k", 0, 0.3092, 0.1166]], "relaxed_in": "r²SCAN", "starting_structure": "a calculated one from the Alexandria database"}, "values": {"sites": {"Sr": {"Vzz_1e21_V_per_m2": 0.0}, "Si1": {"Vzz_1e21_V_per_m2": 0.52, "asymmetry": 0.0, "Vzz_axis": "along ⟨100⟩"}, "Si2": {"Vzz_1e21_V_per_m2": -0.58, "asymmetry": 0.0, "Vzz_axis": "along ⟨111⟩ (towards a neighbouring Si)"}, "Si3": {"Vzz_1e21_V_per_m2": -0.66, "asymmetry": 0.87, "Vzz_axis": "along ⟨110⟩ (towards a neighbouring Si)"}}}, "ground_state": {"method": "r²SCAN", "program": "dft", "energy_above_hull_meV_per_atom": 108, "magnetic_order": "none"}, "notes_on_the_results": {"notes": ["At Si1, a coarser mesh of k-points changes the gradient by 8%.", "By Löwdin's projections, Si1's p orbital along the axis of Vzz holds 0.91 electrons, and the two across it 0.90 each on average; Si2's p orbital along the axis of Vzz holds 0.95 electrons, and the two across it 0.93 each on average; Si3's p orbital along the axis of Vzz holds 0.95 electrons, and the two across it 0.93 each on average. These counts move charge from anions to cations, so they compare only between sites with like neighbours, and to about 0.03 electron. In our tests an imbalance of under 0.2 electron followed the gradient poorly.", "Where the asymmetry is near 1, Vzz's sign and axis say little.", "The remaining notes are on the crystal's structure and ground state.", "The ground state's Fermi level lies about 0.3 eV above a gap of about 1.4 eV, with 4 electrons between them for every 48 atoms."]}, "run_times": {"this_property": ["r²SCAN single point with electric field gradients, 2 runs (48 atoms): 12 s (54 k-points) and 17 s (5×5×5 k-mesh) on 16 vCPUs (Intel Xeon).", "r²SCAN single point (48 atoms, 5×5×5 k-mesh): 19 s on 16 vCPUs (Intel Xeon).", "Together these used 13 vCPU-minutes."]}}